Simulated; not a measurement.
{"formula": "RbTmP4O12", "space_group": "P2_1/c", "property": "point defect", "of": {"defect": "O vacancy", "site": ["O", "4e", 0.1634, 0.7146, 0.0997]}, "method": {"name": "DD-RSH-CAM supercell at one k-point, with the atoms held where r²SCAN left them after a search in PBEsol, and corrected for its size", "program": "VASP 6.6.1, with our DFT code for the band gap and the permittivities, and pydefect 0.10.1 for the correction", "known_error": "Seven anion vacancies' levels were 0.2 eV from measured ones on average."}, "notes": ["VASP then ran DD-RSH-CAM on five of the defect's structures and on the perfect cell, with the atoms held. Those are the states that were stable in r²SCAN or might become so, and the hybrid hasn't tested any other charge. The valence-band top is the perfect cell's highest level, moved by r²SCAN's step from its k-point to the true top, and the gap of 10.3 eV is DD-RSH-CAM's by our DFT code. The 4f electrons of Tm are held in the core, so any band edge, level or trapping that they would bring is left out. DD-RSH-CAM's share of exact exchange falls from 100% at short range to 38% at long range, which is the inverse of the crystal's electronic permittivity, and is half way between at 0.3 Å.", "Only the nearest neighbours are listed, so longer bonds may be left out.", "The remaining notes are on the crystal's structure and ground state.", "Tm is calculated as trivalent, with its 4f electrons held in the core, so their moment and levels are left out. Its PAW file is pslibrary's, regenerated with an added f projector that was set by agreement with VASP.", "Tm's empty 4f level may really lie below the conduction band, and narrow the gap.", "The gap in r²SCAN is usually too narrow, unless a real 4f level lies inside it."], "caution": "Some of these results are doubtful; see the notes after them.", "values": {"host_band_gap_eV": 10.3, "stable_charges": [2, 1, 0, -1, -2], "transition_levels": [{"charges": "+2/+1", "above_valence_band_eV": 3.55, "below_conduction_band_eV": 6.75}, {"charges": "+1/0", "above_valence_band_eV": 3.93, "below_conduction_band_eV": 6.37}, {"charges": "0/-1", "above_valence_band_eV": 8.48, "below_conduction_band_eV": 1.81}, {"charges": "-1/-2", "above_valence_band_eV": 8.73, "below_conduction_band_eV": 1.57}]}, "structure": {"cell": {"a": 10.199, "b": 8.793, "c": 12.685, "beta": 124.13}, "sites": [["Rb", "4e", 0.2331, 0.0629, 0.0428], ["Tm", "4e", 0.3158, 0.7278, 0.8176], ["P", "4e", 0.0248, 0.0241, 0.2802], ["P", "4e", 0.1985, 0.6128, 0.0247], ["P", "4e", 0.3272, 0.1708, 0.3685], ["P", "4e", 0.3906, 0.0919, 0.7424], ["O", "4e", 0.0364, 0.5508, 0.9011], ["O", "4e", 0.0737, 0.5868, 0.7191], ["O", "4e", 0.1349, 0.5933, 0.3016], ["O", "4e", 0.1555, 0.1571, 0.3455], ["O", "4e", 0.1634, 0.7146, 0.0997], ["O", "4e", 0.269, 0.0469, 0.5967], ["O", "4e", 0.2807, 0.2102, 0.756], ["O", "4e", 0.2973, 0.6727, 0.9818], ["O", "4e", 0.3719, 0.0256, 0.3367], ["O", "4e", 0.4249, 0.5427, 0.325], ["O", "4e", 0.4317, 0.2437, 0.4949], ["O", "4e", 0.4745, 0.6773, 0.7429]], "relaxed_in": "r²SCAN", "starting_structure": "a calculated one from the Materials Project"}, "ground_state": {"method": "r²SCAN", "program": "our DFT code", "energy_above_hull_meV_per_atom": 0, "magnetic_order_without_4f_moments": "none"}, "notes_on_the_results": {"notes": ["Charges from +2 to −2 were calculated, in a supercell of 72 atoms whose images lie 8.8 Å apart. There, at one mean-value k-point, away from Γ, VASP relaxed 13 defect structures with PBEsol, and then, with r²SCAN, the best at each charge that the defect held. A relaxation stops, often at its first step in the second functional, once it is predicted to gain under 4 meV more in the first or 8 meV in the second, and that gain is counted. One that runs out of steps may have up to 50 meV left. The size correction (after Kumagai and Oba) uses a static permittivity of 6.1 to 7.3 by axis. Of three sites it is on the one that is lowest at a charge of +2, by 0.09 and 0.25 eV in PBEsol. Its other charges were started only there, and on another site its levels may differ. Of the twelve sites that O has, only three were calculated.", "As the Fermi level rises through the gap, the defect's charge goes from +2 to +1, then 0, then −1, then −2. (+2/+1) lies 3.55 eV above the valence-band top and 6.75 eV below the conduction-band bottom. (+1/0) lies 3.93 eV above the valence-band top and 6.37 eV below the conduction-band bottom. (0/−1) lies 8.48 eV above the valence-band top and 1.81 eV below the conduction-band bottom. (−1/−2) lies 8.73 eV above the valence-band top and 1.57 eV below the conduction-band bottom.", "Counting from the valence-band top, the study from r²SCAN's energies, in HSE06's gap of 7.6 eV, has (+2/+1) at 1.72 eV; (+1/0) at 2.06 eV; (0/−1) at 6.35 eV; (−1/−2) at 6.64 eV. That puts (+2/+1) 5.86 eV, (+1/0) 5.51 eV, (0/−1) 1.23 eV and (−1/−2) 0.94 eV below HSE06's conduction-band bottom.", "At a charge of +2, one P atom nearby moves 1.0 Å away from the site, and then has 4 O at 1.45 to 1.72 Å. At a charge of +1, with one unpaired electron and 71% of the atoms' spin on one P and one O, its nearest P (at first 1.49 Å away) moves about 0.1 Å outwards. At a charge of 0, its nearest P (at first 1.49 Å away) moves about 0.1 Å inwards. At a charge of −1, with one unpaired electron and 62% of the atoms' spin on one P, its nearest P (at first 1.49 Å away) moves about 0.25 Å inwards. At a charge of −2, one P atom nearby moves 1.1 Å, and then has 2 O at 1.60 to 1.81 Å.", "At a charge of −1, DD-RSH-CAM leaves a force of 1.5 eV/Å, net of any in the perfect cell, on an atom, so that state might gain up to some tenths of an eV by relaxing.", "In the study in r²SCAN, the last electron at a charge of −1 and −2 is bound hardly more deeply, if at all, than one that traps itself in the perfect crystal, which gains 1.59 eV with its self-interaction avoided. So it may belong or pass to the host, and those charges may not be stable. In our tests on nine oxides of Zn, Cd or main-group metals, DD-RSH-CAM's gap was always wider than the measured one, by 0.7 eV on average. So this gap may be too wide, and levels may lie nearer one edge or both than is given."]}, "run_times": {"this_property": ["Our DFT code, r²SCAN DFPT permittivity and Born charges with their ground state (72 atoms, 18 k-points): 15 min on 16 vCPUs (Intel Xeon).", "Our DFT code, RPA@r²SCAN dielectric matrix at one q-point with its ground state (72 atoms, 1 k-point, 3,928 empty bands, 100 eV screening cutoff): 6.3 min on 16 vCPUs (Intel Xeon).", "Our DFT code, DD-RSH-CAM single point (72 atoms, 8 k-points): 5.5 min on 32 vCPUs (Intel Xeon).", "Our DFT code, DD-RSH-CAM's screened stand-in single point with band energies (72 atoms, 8 k-points, bands at 1 k-point): 6.5 min on 32 vCPUs (Intel Xeon).", "Our DFT code, r²SCAN single point (72 atoms, 18 k-points): 15 s on 16 vCPUs (AMD EPYC).", "Our DFT code, HSE06 single point with band energies (72 atoms, 8 k-points, bands at 1 k-point): 6.5 min on 32 vCPUs (Intel Xeon).", "Our DFT code, r²SCAN single point with band energies (72 atoms, 24 k-points, bands at 4 k-points): 28 s on 16 vCPUs (Intel Xeon).", "Our DFT code, r²SCAN DFPT Γ-point phonons, permittivity and Born charges with their ground state (72 atoms, 18 k-points): 2.2 h on 16 vCPUs (AMD EPYC).", "pydefect, finite-size charge corrections, 18 runs: 2 to 4 s each on 4 vCPUs, summing to 61 s.", "Its runs, timed or not, include those on the perfect crystal, and the semilocal search for the defect's structures."]}}